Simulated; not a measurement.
{"formula": "MgHgSi2P4", "space_group": "I-4", "property": "second-order optical susceptibility", "method": {"name": "r²SCAN perturbation theory to third order, for the electrons at low frequency with the ions held", "program": "The DFT code, with our own scripts for the figures over directions", "known_error": "In our tests on 17 crystals with gaps over 1.5 eV in r²SCAN, a main entry was typically 15% from the one measured with infrared light and at worst 3 times it, in NaNO₂, and small entries were far rougher."}, "notes": ["The response has local fields but no excitons, and keeps r²SCAN's own gap, which is about 1.8 eV on its k-mesh, though a mesh can miss the band edges.", "d is half of χ⁽²⁾, in Voigt's notation with x, y and z along a, b and c. Symmetry, and Kleinman's at low frequency, gives the entries that aren't listed, and all change sign in the inverted crystal.", "A powder's d is Kurtz and Perry's root mean square over orientations, which ignores phase matching. The largest d is a size, without its sign.", "The tests that give the known error had no compound of Hg.", "The values leave out spin–orbit coupling.", "The remaining notes are on the crystal's structure and ground state.", "The gap in r²SCAN is typically 20 to 30% too narrow, by our tests."], "values": {"powder_d_pm_per_V": 63.2, "largest_d_with_pump_and_harmonic_polarised_alike_pm_per_V": 86.3, "light_polarised_for_that_d": "at θ = 55° from z and φ = −44° from x", "d_pm_per_V": {"d14": -74.7, "d31": 2.57}, "refractive_indices_for_light_polarised": {"across c": 3.148, "along c": 3.072}, "miller_ratio_pm_per_V": 0.094}, "structure": {"cell": {"a": 5.675, "c": 10.427}, "sites": [["Mg", "2a", 0, 0, 0], ["Hg", "2c", 0, 0.5, 0.25], ["Si", "2b", 0, 0, 0.5], ["Si", "2d", 0, 0.5, 0.75], ["P", "8g", 0.2064, 0.7467, 0.6231]], "relaxed_in": "r²SCAN", "starting_structure": "a calculated one from the Open Quantum Materials Database"}, "ground_state": {"method": "r²SCAN", "program": "dft", "energy_above_hull_meV_per_atom": 0, "magnetic_order": "none"}, "notes_on_the_results": {"notes": ["Miller's ratio is the powder's d over the cube of the mean linear susceptibility. The run bounds its own numerical error at 0.01 pm/V in an entry of d."]}, "run_times": {"this_property": ["r²SCAN DFPT Raman tensors and χ⁽²⁾ with their ground state (8 atoms, 4×4×4 k-mesh, 8×8×8 k-mesh for the density and further k-points of its own for the field's response): 3.8 min on 16 vCPUs (AMD EPYC)."]}}